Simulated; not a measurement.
{"formula": "Na3Mg2RuO6", "space_group": "C2/m", "property": "band gap", "method": {"name": "HSE06, without phonons or spin–orbit coupling", "program": "dft", "known_error": "In our one test on a magnet of a 4d or 5d metal HSE06's gap was about 2 eV wider than the measured one, and in 44 magnetic insulators of 3d metals it missed by 0.7 eV on average."}, "notes": ["Whether the gap is direct is judged in the zone of the magnetic cell, which is twice as large as the crystal's primitive cell and folds its bands.", "Excitations within a partly filled d shell can absorb light far below this gap.", "The remaining notes are on the crystal's structure and ground state.", "A non-collinear magnetic order, of which none was calculated, may be lower.", "r²SCAN can choose the wrong magnetic order, or give one to a crystal that really has none."], "caution": "The crystal's structure or ground state is in some doubt; see the notes after the results.", "structure": {"cell": {"a": 5.264, "b": 9.114, "c": 5.605, "beta": 108.34}, "sites": [["Na", "2a", 0, 0, 0], ["Na", "4g", 0, 0.3305, 0], ["Mg", "4h", 0, 0.1665, 0.5], ["Ru", "2d", 0, 0.5, 0.5], ["O", "4i", 0.2524, 0, 0.702], ["O", "8j", 0.2256, 0.342, 0.7032]], "relaxed_in": "r²SCAN", "starting_structure": "a calculated one, made by putting other elements into a structure from the Materials Project or the Crystallography Open Database and relaxing it with the learned potential PET-OMat"}, "values": {"band_gap_eV": 2.9, "gap_type": "indirect", "least_direct_gap_eV": 2.98}, "ground_state": {"method": "r²SCAN", "program": "dft", "energy_above_hull_meV_per_atom": 0, "band_gap_eV": 1.56, "magnetic_order": "antiferromagnetic"}, "notes_on_the_results": {"notes": ["The remaining notes are on the crystal's structure and ground state.", "The ground state leaves out spin–orbit coupling, which is strong on Ru, and can change or remove the moments, and with them the order and any gap."]}, "run_times": {"this_property": ["HSE06 single point with band energies (24 atoms, 36 k-points, bands at 7 k-points, spin-polarised): 73 s on 16 vCPUs (Intel Xeon)."]}}